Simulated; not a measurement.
{"formula": "TiRh", "space_group": "Cmmm", "property": "relaxed structure and formation energy", "method": {"name": "r²SCAN", "program": "dft", "known_error": "On alloys and other crystals with few anions or none in our tests, it missed measured formation enthalpies by 0.05 eV per atom and volumes by 1.5% on average. Its competing phases and elements may have used any of our builds. Put on one zero, their energies agreed within 0.13 meV per atom in nine of ten, but about one magnetic run in fifty ended in another state."}, "notes": ["A learned potential took the relaxation's first steps, and DFT finished it. No distortion of lower symmetry was looked for, except any that an order of spins or orbitals brings, so the crystal may be unstable against one.", "The hull is built from a list of measured and predicted phases of these elements, in the same method. Most of those were relaxed by a learned potential and then loosely by DFT, which in a few left the potential's cell as it was.", "In our tests the cohesive energies of 22 transition metals missed by 0.4 eV per atom on average, and a compound carries its elements' errors in proportion.", "The states at the Fermi level are averaged over about 0.1 eV.", "The formation energy is relative to ω-Ti (lower in r²SCAN than its usual form) and fcc Rh."], "values": {"formation_energy_eV_per_atom": -0.808, "energy_above_hull_meV_per_atom": 6, "cohesive_energy_eV_per_atom": 5.87, "band_gap_eV": 0.0, "states_at_fermi_level_per_eV_per_atom": 0.96, "unenhanced_sommerfeld_coefficient_mJ_per_K2_per_mol_of_atoms": 2.26, "density_g_per_cm3": 8.51, "volume_Å3_per_atom": 14.71, "magnetic_order": "none", "dimensions_of_bonding": 3, "is_polar": false, "nearest_neighbours_Å": {"Ti–Rh": 2.64}, "neighbours": {"Ti": "8 Rh (4 at 2.64 and 4 at 2.74 Å) and 6 Ti at 2.78 to 3.38 Å", "Rh": "8 Ti (4 at 2.64 and 4 at 2.74 Å) and 5 Rh (2 at 2.93, 2 at 3.00 and 1 at 3.03 Å)"}, "lowest_mixture_of_other_formulas": [{"formula": "Ti9Rh11", "space_group": "I4/m", "share_of_atoms": 0.769, "formation_energy_eV_per_atom": -0.842, "structure_is_from": "our own calculations"}, {"formula": "Ti2Rh", "space_group": "I4/mmm", "share_of_atoms": 0.231, "formation_energy_eV_per_atom": -0.667, "structure_is_from": "the Materials Project"}], "energy_above_that_mixture_meV_per_atom": -7}, "measured": ["Measured on TiRh (phase not stated): Sommerfeld coefficient 2.46 mJ/(K²·mol of atoms) (low-temperature specific heat).", "Measured on TiRh (phase not stated): band gap 0 eV (a metal, no gap).", "Measured on TiRh (phase not stated): density 8.31 g/cm³.", "Measured on TiRh (phase not stated): formation enthalpy -143 kJ/mol (calorimetry at 1400 K, high-temperature mixing calorimetry).", "Measured on TiRh (phase not stated): formation enthalpy -143 kJ/mol, or -0.741 eV/atom (calorimetry at 1400 K, high-temperature mixing calorimetry).", "Measured on TiRh (P4/mmm): volume 14.60 Å³/atom (diffraction)."], "structure": {"cell": {"a": 5.961, "b": 6.747, "c": 2.926}, "sites": [["Ti", "4g", 0.2332, 0, 0], ["Rh", "4j", 0, 0.2751, 0.5]], "relaxed_in": "r²SCAN", "before_relaxation": {"source": "a calculated one from the Open Quantum Materials Database", "space_group": "Cmmm", "cell": {"a": 5.974, "b": 6.783, "c": 2.923}, "sites": [["Ti", "4g", 0.2333, 0, 0], ["Rh", "4j", 0, 0.2733, 0.5]]}}, "notes_on_the_results": {"notes": ["The crystal lies 6 meV per atom above another structure of this formula, one built by analogy with a form of ZrRh, in space group Cmcm. That structure has a formation energy of −0.814 eV per atom and 15.1 Å³ per atom, and is listed with 8 atoms in its primitive cell. On its own mesh of k-points, that structure's gap is zero in r²SCAN.", "Another structure of this formula, one from the Materials Project in space group P4/mmm, lies 18 meV per atom above the crystal.", "No lower state came from starting with parallel or opposed spins."]}, "run_times": {"relaxation_and_ground_state": ["The learned potential PET-MAD, first guess at the structure, which DFT may not use (4 atoms): 15 s on 4 vCPUs (AMD EPYC).", "r²SCAN single point, 16 runs: from 6 s (4 atoms, 144 k-points, spin-polarised) to 15 s (8 atoms, 300 k-points, spin-polarised, light settings) on 4 vCPUs (AMD EPYC), summing to 2.8 min.", "r²SCAN relaxation (4 atoms, 700 k-points, 7 steps): 9 s on 4 vCPUs (AMD EPYC).", "r²SCAN relaxation (4 atoms, 3,630 k-points, 6 steps): 15 s on 16 vCPUs (AMD EPYC).", "r²SCAN single point with band energies (4 atoms, 792 k-points, bands at 562 k-points): 12 s on 4 vCPUs (AMD EPYC).", "Together these used 18 vCPU-minutes."]}}